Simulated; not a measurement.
{"formula": "ScPd2InGa2", "space_group": "P-3m1", "property": "plasma frequency and Fermi velocity", "method": {"name": "r²SCAN", "program": "The DFT code and BoltzTraP2 26.3.1", "known_error": "In our tests on 28 metals, its plasma frequencies missed the measured ones by 13% in the median and were mostly too high, most of all in the magnets Fe and FeSn, at 1.7 and 2.6 times the measured."}, "notes": ["BoltzTraP2 interpolated the bands from 231 irreducible k-points. The sums over the Fermi surface are at 300 K, without spin–orbit coupling. The plasma frequency is Drude's, unscreened. All electrons are taken to have one mean free path λ, which isn't calculated. Correlations that make electrons heavier are left out."], "values": {"plasma_frequency_eV": 5.66, "rms_fermi_velocity_1e5_m_per_s": 6.73, "resistivity_times_mean_free_path_1e-16_ohm_m2": 10.9, "lowest_plasma_frequency_eV": 5.64, "highest_plasma_frequency_eV": 5.7, "resistivity_times_mean_free_path_along_best_axis_1e-16_ohm_m2": 10.8, "resistivity_times_mean_free_path_along_worst_axis_1e-16_ohm_m2": 11.0}, "structure": {"cell": {"a": 4.421, "c": 6.115}, "sites": [["Sc", "1a", 0, 0, 0], ["Pd", "2d", "1/3", "2/3", 0.2535], ["In", "1b", 0, 0, 0.5], ["Ga", "2d", "1/3", "2/3", 0.783]], "relaxed_in": "r²SCAN", "starting_structure": "a calculated one from the Alexandria database"}, "ground_state": {"method": "r²SCAN", "program": "dft", "energy_above_hull_meV_per_atom": 92, "magnetic_order": "none"}, "notes_on_the_results": {"notes": ["The plasma frequency is 5.64 eV in the ab plane and 5.70 along c, with a root mean square of 5.66. On their own k-mesh, these sums have 0.47 states per eV and atom at the Fermi level.", "The resistivity times λ is 10.8 × 10⁻¹⁶ Ω m² in the ab plane and 11.0 along c, with a harmonic mean of 10.9."]}, "run_times": {"this_property": ["r²SCAN single point with band energies, 2 runs (6 atoms, 525 k-points): 20 s (bands at 98 k-points) and 22 s (bands at 231 k-points) on 4 vCPUs (Intel Xeon).", "r²SCAN single point with band energies (6 atoms, 525 k-points, bands at 320 k-points): 6 s on 16 vCPUs (AMD EPYC).", "BoltzTraP2, band interpolation and Boltzmann transport, 2 runs (6 atoms, 6 bands): 10 s (231 irreducible k-points) and 12 s (98 irreducible k-points) on 4 vCPUs (AMD EPYC).", "Together these used 5.9 vCPU-minutes."]}}